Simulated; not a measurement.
{"defect": "a dangling bond on Si, backed by three Si (a model of the Pb1 centre)", "passivant": "P in place of the Si", "place": "0.7 Å into the Si from interface 2, Si(001) under SiO₂", "stack": "SiO₂ on Si(001)", "series": ["one dangling bond's passivants (at H136, a dangling bond on Si, backed by three Si (a model of the Pb1 centre)) in a stack of SiO₂ on Si(001), by the passivant", "P in place of the Si on the dangling bonds in a stack of SiO₂ on Si(001)"], "model": "The clean cell has 258 atoms and is 12.2 × 12.2 Å in the plane. It repeats 18 Å of Si and 12 Å of amorphous SiO₂, with no vacuum. In the plane the Si has r²SCAN's lattice constant (a = 5.444 Å). The film is one small, fully bonded network of about 2.3 g/cm³, which stands in for the glass. The channel's atoms with one, two and three bonds to O number 2, 6 and 2 at interface 1, and 4, 5 and 2 at interface 2. The cell is one of 48 networks that were annealed by switching bonds under a model of springs, with six H atoms on chosen sorts of site. The learned potential PET-MAD relaxed the lowest, and r²SCAN chose among eight for a low energy, a clean gap, a small field in the channel and a usual density. The cell was aged until 47 anneals and pushes with PET-MAD proposed nothing that r²SCAN put 0.01 eV lower. r²SCAN then relaxed its atoms and its period. A real interface has many local structures, and this is only one.", "method": "Plane-wave PAW DFT in our DFT code, with waves that fade out about a cutoff of 510 eV and end at 561, the one k-point (¼, ¼, ¼) and 0.01 eV of Gaussian smearing. The meta-GGA r²SCAN and the screened hybrid HSE06 each relaxed all the atoms, at a fixed lattice. The learned potential PET-MAD, which knows no charge, relaxed 12 starts of the bare defect and 15 with the passivant, and proposed their forms. Rough neutral single points, and then the relaxed states' orbitals, suggested which charges could be stable with the Fermi level between about -1.6 and 2.7 eV on HSE06's scale below. No charge past ±4 was tried, nor past ±2 in a cell that differs from the clean one only by an O atom or an added H. r²SCAN relaxed the likeliest forms, and any that were built by rule, with the charge +1, 0 or −1 when bare and +2, 0, −1 or −2 with the passivant. HSE06 relaxed the lowest of them, and further starts. Each charge's lowest state was then solved again with a free spin and a search for lower electronic states. A charge counts only if it stays at the defect, and its periodic images are removed by this study's own solution of Komsa and Pasquarello's model for layered dielectrics. The single points are only of the charges that HSE06 holds. So small a cell can't show a shallow level. A layer's band edges are calculated apart, in the same functional on a k-mesh, and lined up by the potential at its inner atoms. They are the bulk material's, and lack a thin layer's confinement, though a monolayer's are those of the lone sheet. A crystal's have r²SCAN's shift from spin–orbit coupling, which nothing else has, and a glass's lie in the tails of its bands. No energy has vibrations or temperature.", "known_errors": "Against 10 measured activation energies of H₂'s reaction with dangling bonds and of the H's loss, with zero-point terms, HSE06 was 0.35 eV off on average (16% of their size). That missed our marks, but beat predicting no change between like cases. The others' mean misses were: HISS 0.36 eV (17%), r²SCAN 0.39 eV (18%). At the Si and Ge of a channel, its barriers counted from H₂ in the gas were on average 0.33 eV too low (21%), and its energies to free an H atom 0.48 eV too high (18%). Some of the measured barriers count from H₂ dissolved in the oxide, which could move that first error by 0.1 eV (6%) either way. Those are all in Si, SiGe, SiC or SiO₂, and no other material's, passivant's or step's energy was checked. r²SCAN's anharmonic X–H stretches were on average 2.6% from 12 measured ones, some of them on free surfaces. That failed our check, as it did no better between like cases than predicting no change. Against 10 measured levels of dangling bonds at Si and SiC under SiO₂, HSE06 was 0.58 eV off on average (28% of the gap). That failed our check, as it did no better between like cases than predicting no change. On Si its +1/0 levels were on average 0.31 eV too low (28%), and its 0/−1 levels 0.13 eV too high (12%). On SiC those of a C adatom over a second-layer C, which may not be the measured centre, were 2.01 eV too high (62%). Against 46 measured levels of main-group defects in bulk crystals, placed in the middle of such stacks' channels, HSE06 gave a value for 43, and was 0.13 eV off on average (7% of the gap). That missed our marks, but beat predicting no change between like cases. Against 24 measured levels of transition metals placed likewise, HSE06 was 0.18 eV off on average (13% of the gap). That passed our check. Against 9 measured levels in insulators, which are less surely assigned, HSE06 gave a value for 7, and was 0.54 eV off on average (8% of the insulator's calculated gap), mostly too low. That missed our marks, but beat predicting no change between like cases. Against 36 measured valence offsets at insulators, HSE06 was 0.73 eV off on average (36% of their size), mostly too low. That missed our marks, but beat predicting no change between like cases. HSE06's isotropic hyperfine couplings were a median of 22% from 9 measured ones. That missed our marks, but beat predicting no change between like cases. This stack's HSE06 barrier for holes from Si into amorphous SiO₂, as a mean over its interfaces, is 0.74 eV (17%) under the median of 4 laboratories' measurements. This stack's HSE06 barrier for electrons from the valence edge of Si into amorphous SiO₂, as a mean over its interfaces, is 0.49 eV (12%) under the median of 2 laboratories' measurements. A 4×4 k-mesh moved r²SCAN's formation energies of seven defects by up to 0.03 eV (about 1%) in a stack on Si that is 12 Å wide, and a Si vacancy's by 0.18 eV (about 5%) in one of 11 Å. The search for forms had one round unless the method says two, and it can miss a lower one, above all in a glass. After one round, a harder search put some charge over 0.1 eV lower in r²SCAN in 18 of 70 random defects, by 0.55 eV on average (19% of those formation energies) and up to 1.3. After two, a third round did so in 8 of 50 others, by 0.47 eV on average (23% of those formation energies) and up to 1.0. A state with fewer than two unpaired electrons had our DFT code's light search for lower electronic states, and its standard one lowered none of 180 such states. In 139 defects, VASP's r²SCAN levels on the same structures differed by 0.02 eV on average (0.8% of the first layer's HSE06 gap). In 73 cases drawn at random, a wider search from another seed found a passivated form over 0.1 eV lower in r²SCAN for 21, by up to 3.44 eV (74% of its binding energy). In 69 cases, VASP's r²SCAN binding energy on the same structures differed by 0.03 eV on average (0.5%).", "notes": ["Bare: At a level outside the gap of Si, one of the two charges would in time give its carrier to those bands. It stays at the defect here, since this thin cell's gap is wider or its own atoms hold it.", "With the passivant: Other charges were tried only in r²SCAN, which gave none that HSE06 took up. This cell can't show a shallow level."], "conventions": "Edges, levels and orbitals count from each functional's own valence edge of Si, where that layer comes nearest to the bare defect. A built-in field makes that edge vary with depth, which moves any energy that changes the charge. A binding energy is what it takes to remove the passivant, and a reaction energy is negative where passivation gives energy off. A solid element has its r²SCAN structure, a dense k-mesh, and no spin unless it's Cr, Mn, Fe, Co or Ni. An energy at an edge or at mid-gap has the Fermi level there in Si, and each defect in its lowest held charge. Atoms keep their numbers in the clean stack, added ones follow those, and z runs across the layers. Each near atom is at its periodic image nearest the defect, so a bond may cross the cell's edge. An IAO charge is an atom's charge in our DFT code's intrinsic atomic orbitals.", "band_edges_eV": {"HSE06": {"Si": {"valence": 0.0, "conduction": 1.13}, "amorphous SiO₂": {"valence": -3.86, "conduction": 3.61}}, "HISS": {"Si": {"valence": 0.0, "conduction": 1.41}, "amorphous SiO₂": {"valence": -4.38, "conduction": 4.17}}, "TASK": {"Si": {"valence": 0.0, "conduction": 1.0}, "amorphous SiO₂": {"valence": -3.65, "conduction": 4.84}}, "r²SCAN": {"Si": {"valence": 0.0, "conduction": 0.76}, "amorphous SiO₂": {"valence": -3.27, "conduction": 3.1}}, "G₀W₀ from HSE06, in the bulk crystal, on HSE06's scale, with no like correction to the defect's levels": {"known_error": "G₀W₀'s edges aren't shown to be better than the hybrids'. It has no vertex terms or vibrations, its gap of Si is 1.41 eV, or 26% over the 1.12 measured at room temperature, and a start from r²SCAN made seven crystals' gaps 6 to 15% narrower.", "Si": {"valence": -0.55, "conduction": 0.86}}}, "reaction_energy_at_mid-gap_eV": {"exchanging atoms with black P and Si": {"HSE06": -1.47, "HISS": -1.5, "r²SCAN": -1.42}}, "effect on the gap of Si": {"bare, it has a deep level in the gap; with the passivant, it is neutral across the gap": ["HSE06", "HISS", "r²SCAN"]}, "lowest_held_charges_as_the_Fermi_level_rises_through_that_gap": {"bare": {"HSE06": ["0", "−1"], "HISS": ["0", "−1"], "TASK": ["0", "−1"], "r²SCAN": ["0", "−1"]}, "passivated": {"HSE06": ["0"], "HISS": ["0"], "r²SCAN": ["0"]}}, "charge_transition_levels_eV": {"bare": {"+1/0": {"HSE06": -0.14, "HISS": -0.06, "TASK": -0.48, "r²SCAN": -0.38}, "0/−1": {"HSE06": 0.95, "HISS": 1.29, "TASK": 0.72, "r²SCAN": 0.69}}, "passivated": "No deep level was found."}, "agreement_of_the_functionals": {"all_give_the_reaction_with_the_elements_one_sign": true, "all_give_one_effect_on_the_gap": true}, "bare_at_mid-gap_in_HSE06": [{"charge": "0", "net_spin_moment_mu_B": 1, "atoms": [{"atom": "Si7", "bonds_angstrom": {"Si17": 2.331, "Si16": 2.35, "Si8": 2.392}, "bond_angles_degrees": [109.7, 110.3, 111.4], "iao_charge": -0.12, "iao_charge_in_the_clean_stack": -0.01}], "largest_move_of_a_host_atom_angstrom": {"within 5 Å": 0.09, "beyond": 0.02}, "hirshfeld_spins": {"Si7": 0.6}, "hyperfine_couplings_MHz": [{"atom": "Si7", "isotope": "Si-29", "isotropic": -285.4, "principal_values": [-432.0, -212.8, -211.3]}, {"atom": "Si28", "isotope": "Si-29", "isotropic": -31.6, "principal_values": [-41.2, -27.4, -26.1]}, {"atom": "Si27", "isotope": "Si-29", "isotropic": -30.4, "principal_values": [-37.9, -27.7, -25.6]}, {"atom": "Si8", "isotope": "Si-29", "isotropic": -6.8, "principal_values": [-12.5, -4.9, -3.1]}], "localised_orbitals": [{"eV": -0.35, "spin": "up", "filling": 1.0, "share_on_the_near_atoms": 0.53, "largest_shares": {"Si7": 0.28, "Si28": 0.04, "Si17": 0.04}}, {"eV": 1.27, "spin": "down", "filling": 0.0, "share_on_the_near_atoms": 0.68, "largest_shares": {"Si7": 0.39}}], "included_correction_for_periodic_images_eV": 0.0}], "passivated_in_HSE06": [{"charge": "0", "net_spin_moment_mu_B": 0, "atoms": [{"atom": "P259", "bonds_angstrom": {"Si17": 2.288, "Si8": 2.311, "Si16": 2.312}, "bond_angles_degrees": [103.8, 104.6, 105.5], "iao_charge": -0.34}], "new_bonds_angstrom": {"Si8–P259": 2.31, "Si16–P259": 2.31, "Si17–P259": 2.29}, "largest_move_of_a_host_atom_angstrom": {"within 5 Å": 0.19, "beyond": 0.08}, "included_correction_for_periodic_images_eV": 0.0, "near_atoms_angstrom": {"P259": [0.0, 0.0, 0.0], "Si17": [-0.85, 1.65, 1.34], "Si8": [2.18, 0.67, -0.39], "Si16": [0.2, -1.86, 1.35], "O135": [3.23, -0.47, -0.02], "O235": [2.44, 0.98, -1.95], "O134": [2.69, 1.95, 0.44], "O209": [1.42, -2.18, -2.38], "O191": [0.7, 0.09, -3.64], "Si27": [2.01, -1.45, 2.8], "O205": [0.53, 2.56, -2.68], "Si28": [0.77, 2.32, 2.89], "Si160": [1.51, 1.41, -3.2], "Si6": [0.43, -3.87, 0.1], "Si4": [-1.71, 3.5, 0.13], "Si23": [-2.83, 1.0, 2.55], "Si25": [-1.7, -2.5, 2.64]}}], "charges_tried_and_not_held_with_the_passivant": {"r²SCAN": {"+2": "a hole lay in the stack's own filled states, wholly or in part", "−1": "an electron lay in the stack's own empty states, wholly or in part", "−2": "an electron lay in the stack's own empty states, wholly or in part"}}, "run_times": ["r²SCAN relaxation in our DFT code, 16 runs (257 to 258 atoms): 66 to 547 s each on 16 vCPUs (AMD EPYC, Intel Xeon, Intel Xeon 6975P-C, Intel Xeon Platinum 8488C).", "search of the defect's forms with the learned potential PET-MAD, 2 runs (257 atoms): 237 to 242 s each on 16 vCPUs (AMD EPYC).", "r²SCAN single point with a search for lower states in our DFT code, 5 runs (257 to 258 atoms): 102 to 328 s each on 16 vCPUs (AMD EPYC, AMD EPYC 9755).", "r²SCAN rough single points on the proposed forms in our DFT code, 4 runs (257 atoms): 18 to 87 s each on 16 vCPUs (AMD EPYC).", "HSE06 relaxation in our DFT code (258 atoms): 20 s on one H100.", "HSE06 single point with a search for lower states in our DFT code, 3 runs (257 to 258 atoms): 33 to 40 s each on one H200.", "HSE06 relaxation in our DFT code, 4 runs (257 atoms): 246 to 512 s each on 16 vCPUs (AMD EPYC, AMD EPYC 9755).", "HSE06 single point with a search for lower states in our DFT code (257 atoms): 34 s on one H100.", "HISS single point with a search for lower states in our DFT code, 3 runs (257 to 258 atoms): 57 to 60 s each on one H200.", "HISS single point with a search for lower states in our DFT code (257 atoms): 69 s on one H100.", "TASK single point with a search for lower states in our DFT code, 4 runs (257 to 258 atoms): 103 to 197 s each on 16 vCPUs (AMD EPYC).", "HSE06 single point with a search for lower states in our DFT code (257 atoms): 735 s on 32 vCPUs (Intel Xeon).", "HISS single point with a search for lower states in our DFT code (257 atoms): 2,288 s on 32 vCPUs (Intel Xeon)."]}